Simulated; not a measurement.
{"formula": "Sr2Rh3IrGa4", "space_group": "P-4m2", "property": "Mössbauer parameters", "of": {"nucleus": "193Ir"}, "method": {"name": "r²SCAN", "program": "dft", "known_error": "These runs use's own PAW data, which differ from the ground state's."}, "notes": ["Spin–orbit coupling is left out, which can move the gradients at and beside Ir. In our tests it moved some heavy elements' by next to nothing, and Bi's in Bi₂Se₃ by over half."], "values": {"sites": {"Ir": {"isomer_shift_mm_per_s": 0.02, "quadrupole_splitting_mm_per_s": 3.92, "Vzz_1e21_V_per_m2": 25.4, "asymmetry": 0, "Vzz_axis": "along c"}}}, "structure": {"cell": {"a": 4.36, "c": 10.003}, "sites": [["Sr", "2g", 0, 0.5, 0.2391], ["Rh", "1a", 0, 0, 0], ["Rh", "2g", 0, 0.5, 0.621], ["Ir", "1b", 0.5, 0.5, 0], ["Ga", "1c", 0.5, 0.5, 0.5], ["Ga", "1d", 0, 0, 0.5], ["Ga", "2g", 0, 0.5, 0.8779]], "relaxed_in": "r²SCAN", "starting_structure": "a calculated one from the Alexandria database"}, "ground_state": {"method": "r²SCAN", "program": "dft", "energy_above_hull_meV_per_atom": 45, "magnetic_order": "none"}, "notes_on_the_results": {"notes": ["The parameters are for atoms at rest. Velocities are for the γ ray of 73 keV. The splitting has the sign of eQVzz, for the ground level's tabulated quadrupole moment Q of +751 mb (Stone, IAEA, INDC(NDS)-0833, 2021).", "By Löwdin's projections in the DFT code, Ir's d orbitals hold 8.16 electrons, and dxy + dx²−y² − (dxz + dyz)/2 − dz² is −0.18, with z along the axis of Vzz. These counts move charge from anions to cations, so they compare only between sites with like neighbours, and to about 0.03 electron. A positive imbalance makes Vzz more positive, but uneven p orbitals, which aren't counted, often outweigh it.", "The isomer shift is against Ir metal, from the density at the nucleus by a straight line that is fitted to the measured shifts of 7 sites. So few sites make the known error itself unsure, and five of them are complex ions, which we calculated in salts of our own choice."]}, "run_times": {"this_property": ["r²SCAN single point with electric field gradients (10 atoms, 2,028 k-points): 2.9 min on 4 vCPUs (Intel Xeon).", "r²SCAN single point with electric field gradients on a coarser k-mesh as a check (10 atoms, 968 k-points): 34 s on 4 vCPUs (Intel Xeon).", "r²SCAN single point (10 atoms, 486 k-points): 49 s on 4 vCPUs (AMD EPYC).", "Together these used 17 vCPU-minutes."]}}